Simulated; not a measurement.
{"formula": "Ag5GaSn", "space_group": "C2/c", "property": "Mössbauer parameters", "of": {"nucleus": "119Sn"}, "method": {"name": "r²SCAN", "program": "dft", "known_error": "In our tests its isomer shifts missed 27 measured ones by 0.12 mm/s on average, and its splittings were typically a quarter off, and too large for tin(II)."}, "notes": ["The parameters are for atoms at rest. Velocities are for the γ ray of 23.87 keV. The splitting has the sign of eQVzz, for the excited level's tabulated quadrupole moment Q of −132 mb (Stone, IAEA, INDC(NDS)-0833, 2021).", "The isomer shift is against CaSnO₃ or SnO₂, from the density at the nucleus by a straight line that is fitted to the measured shifts of 27 sites. How well it ranks similar crystals hasn't been tested.", "Spin–orbit coupling is left out, which can move the gradients at and beside Sn. In our tests it moved some heavy elements' by next to nothing, and Bi's in Bi₂Se₃ by over half.", "The remaining notes are on the crystal's structure and ground state.", "r²SCAN puts grey tin, the reference for Sn, about 0.1 eV per atom too far below white tin, the metal (against the real difference in Mehl et al., arXiv:2010.07168). So a metal's formation energy can be about 0.1 eV too high for each Sn atom, as our fit to measured intermetallics also finds, with a wide scatter. That changes its energy above the hull only where elemental Sn is a competing phase."], "values": {"sites": {"Sn": {"isomer_shift_mm_per_s": 2.18, "quadrupole_splitting_mm_per_s": -1.04, "Vzz_1e21_V_per_m2": 12.1, "asymmetry": 0.49, "Vzz_axis": "at 75° to its shortest bond (to Ag)"}}}, "structure": {"cell": {"a": 12.451, "b": 7.809, "c": 5.341, "beta": 98.94}, "sites": [["Ag", "4e", 0, 0.6039, 0.25], ["Ag", "8f", 0.1007, 0.0613, 0.6438], ["Ag", "8f", 0.1842, 0.4011, 0.4937], ["Ga", "4e", 0, 0.2504, 0.25], ["Sn", "4c", 0.25, 0.25, 0]], "relaxed_in": "r²SCAN", "starting_structure": "a calculated one from the Alexandria database"}, "ground_state": {"method": "r²SCAN", "program": "dft", "energy_above_hull_meV_per_atom": 38, "magnetic_order": "none"}, "notes_on_the_results": {"notes": ["At Sn, a coarser mesh of k-points changes the quadrupole splitting by 0.06 mm/s.", "By Löwdin's projections, Sn's valence shell holds 1.65 s and 3.17 p electrons, of which the p orbital along the axis of Vzz holds 0.92 electrons, and the two across it 1.13 each on average. These counts move charge from anions to cations, so they compare only between sites with like neighbours, and to about 0.03 electron. In our tests such counts followed large changes of a gradient, but not always those of about 10%. In a few test crystals an s electron was worth about +3.6 mm/s of shift, and a p electron −0.4."]}, "run_times": {"this_property": ["r²SCAN single point with electric field gradients, 2 runs (14 atoms): 10 s (336 k-points) and 60 s (768 k-points) on 16 vCPUs.", "r²SCAN single point (14 atoms, 336 k-points): 44 s on 16 vCPUs (Intel Xeon).", "Together these used 30 vCPU-minutes."]}}